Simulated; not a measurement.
{"formula": "Sr2Au4Ge3Bi", "space_group": "P-4m2", "property": "relaxed structure and formation energy", "method": {"name": "r²SCAN", "program": "dft", "known_error": "On alloys and other crystals with few anions or none in our tests, it missed measured formation enthalpies by 0.05 eV per atom and volumes by 1.5% on average. Its competing phases and elements may have used any of our builds. Put on one zero, their energies agreed within 0.13 meV per atom in nine of ten, but about one magnetic run in fifty ended in another state."}, "notes": ["A learned potential took the relaxation's first steps, and DFT finished it. No distortion of lower symmetry was looked for, except any that an order of spins or orbitals brings, so the crystal may be unstable against one.", "The values with spin–orbit coupling rest on a further run, with no atom moved. All the others leave it out.", "The hull is built from a list of measured and predicted phases of these elements, in the same method. Most of those were relaxed by a learned potential and then loosely by DFT, which in a few left the potential's cell as it was.", "In our tests the cohesive energies of 22 transition metals missed by 0.4 eV per atom on average, and a compound carries its elements' errors in proportion.", "Without spin–orbit coupling, which lowers free atoms of Tl, Pb, Bi and Po, the cohesive energy is too high.", "The states at the Fermi level are averaged over about 0.1 eV.", "A label such as Au1 counts that element's sites, in the structure's order.", "The formation energy is relative to fcc Sr (ferromagnetic in r²SCAN, unlike the real metal; the moments lower that metal by about 8 meV per Sr atom), fcc Au, diamond Ge and rhombohedral Bi.", "Our list of phases has no other structure of this formula, so none was compared."], "structure": {"cell": {"a": 4.556, "c": 11.162}, "sites": [["Sr", "2g", 0, 0.5, 0.2321], ["Au", "1a", 0, 0, 0], ["Au", "1b", 0.5, 0.5, 0], ["Au", "2g", 0, 0.5, 0.6572], ["Ge", "1c", 0.5, 0.5, 0.5], ["Ge", "2g", 0, 0.5, 0.8802], ["Bi", "1d", 0, 0, 0.5]], "relaxed_in": "r²SCAN", "before_relaxation": {"source": "a calculated one from the Alexandria database", "space_group": "P-4m2", "cell": {"a": 4.591, "c": 11.355}, "sites": [["Sr", "2g", 0, 0.5, 0.2314], ["Au", "1a", 0, 0, 0], ["Au", "1b", 0.5, 0.5, 0], ["Au", "2g", 0, 0.5, 0.6585], ["Ge", "1c", 0.5, 0.5, 0.5], ["Ge", "2g", 0, 0.5, 0.8806], ["Bi", "1d", 0, 0, 0.5]]}}, "values": {"formation_energy_eV_per_atom": -0.486, "energy_above_hull_meV_per_atom": 45, "cohesive_energy_eV_per_atom": 3.61, "band_gap_eV": 0.0, "states_at_fermi_level_per_eV_per_atom": 0.4, "unenhanced_sommerfeld_coefficient_mJ_per_K2_per_mol_of_atoms": 0.94, "density_g_per_cm3": 9.96, "volume_Å3_per_atom": 23.17, "magnetic_order": "none", "formation_energy_with_spin_orbit_eV_per_atom": -0.488, "band_gap_with_spin_orbit_eV": 0.0, "states_at_fermi_level_with_spin_orbit_per_eV_per_atom": 0.4, "dimensions_of_bonding": 3, "is_polar": false, "nearest_neighbours_Å": {"Au–Ge": 2.49, "Au–Bi": 2.88, "Sr–Au": 3.45}, "neighbours": {"Sr": "8 Au at 3.45 Å, 6 Ge (4 at 3.46 and 2 at 3.76 Å) and 2 Bi at 3.76 Å [1 more Ge at 3.93 Å]", "Au1 and Au2": "4 Ge at 2.64 Å, 4 Au at 3.22 Å and 4 Sr at 3.45 Å", "Au3": "3 Ge (1 at 2.49 and 2 at 2.88 Å), 2 Bi at 2.88 Å and 4 Sr at 3.45 Å", "Ge1": "4 Au at 2.88 Å, 4 Bi at 3.22 Å and 4 Sr at 3.76 Å [distorted cuboctahedron]", "Ge2": "5 Au (1 at 2.49 and 4 at 2.64 Å) and 4 Sr at 3.46 Å [1 more Sr at 3.93 Å]", "Bi": "4 Au at 2.88 Å, 4 Ge at 3.22 Å and 4 Sr at 3.76 Å [distorted cuboctahedron]"}, "lowest_mixture_of_other_formulas": [{"formula": "SrAu3Ge", "space_group": "P4/nmm", "share_of_atoms": 0.5, "formation_energy_eV_per_atom": -0.554, "structure_is_from": "the Materials Project"}, {"formula": "SrAuBi", "space_group": "P6_3/mmc", "share_of_atoms": 0.3, "formation_energy_eV_per_atom": -0.846}, {"formula": "Ge", "share_of_atoms": 0.2}], "energy_above_that_mixture_meV_per_atom": 45}, "notes_on_the_results": {"notes": ["No lower state came from starting with parallel spins."]}, "run_times": {"relaxation_and_ground_state": ["The learned potential PET-MAD, first guess at the structure, which DFT may not use (10 atoms): 10 s on 4 vCPUs (AMD EPYC).", "r²SCAN single point, 5 runs (10 atoms): from 12 s (128 k-points, light settings) to 24 s (384 k-points) on 4 vCPUs (AMD EPYC), summing to 92 s.", "r²SCAN relaxation (10 atoms, 192 k-points, 5 steps): 13 s on 16 vCPUs (AMD EPYC).", "r²SCAN single point with band energies (10 atoms, 196 k-points, bands at 111 k-points): 16 s on 16 vCPUs (AMD EPYC).", "r²SCAN single point with density of states (10 atoms, 147 k-points, 1,176-point k-mesh for the density of states): 18 s on 16 vCPUs (AMD EPYC).", "r²SCAN+SOC single point with density of states (10 atoms, 147 k-points, 1,176-point k-mesh for the density of states): 52 s on 16 vCPUs (AMD EPYC).", "Together these used 33 vCPU-minutes."]}}